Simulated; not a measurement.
{"formula": "Ca6Bi2AsP", "space_group": "P2_1/c", "property": "self-trapping of a carrier as a small polaron", "of": {"carrier": "electron"}, "method": {"name": "r²SCAN+rVV10 supercell at one k-point, searched from several distortions in PBEsol, with the carrier's self-interaction avoided by taking its energy from an orbital of the distorted, neutral cell and its forces from a run with a twentieth of it, and corrected for the cell's size", "program": "VASP 6.6.1, with our DFT code for the permittivities, and pydefect 0.10.1 for the correction", "known_error": "In 34 cases in oxides and halides, of which only three were free holes, it agreed with measurement on whether a carrier traps itself."}, "notes": ["A starting distortion around a single atom was calculated for Ca, and for no other element.", "Only a few of the crystal's bonds and sites were distorted, so a trap elsewhere isn't ruled out.", "The values leave out spin–orbit coupling.", "The remaining notes are on the crystal's structure and ground state.", "Without spin–orbit coupling, the gap in r²SCAN+rVV10 of a compound of Pb, Bi or Po can be far wider than the real one, as it is in PbTe and Bi₂Te₃.", "With spin–orbit coupling a gap in r²SCAN+rVV10 is usually too narrow, so it needn't be nearer the real one than the gap without."], "values": {"trapping_energy_eV": 0.0}, "structure": {"cell": {"a": 7.514, "b": 7.875, "c": 13.065, "beta": 125.12}, "sites": [["Ca", "4e", 0.1447, 0.0444, 0.2525], ["Ca", "4e", 0.2504, 0.6944, 0.054], ["Ca", "4e", 0.3635, 0.1993, 0.0547], ["Bi", "4e", 0.2678, 0.0653, 0.7499], ["As", "2a", 0, 0, 0], ["P", "2d", 0.5, 0, 0.5]], "relaxed_in": "r²SCAN+rVV10", "starting_structure": "a calculated one from the Alexandria database"}, "ground_state": {"method": "r²SCAN+rVV10", "program": "our DFT code", "energy_above_hull_meV_per_atom": 6, "magnetic_order": "none"}, "notes_on_the_results": {"notes": ["The supercell has 60 atoms, and its images lie 10.9 Å apart. In that cell, at one mean-value k-point, away from Γ, VASP relaxed four starting distortions with PBEsol, in which none bound the electron, and then the likeliest of them with r²SCAN+rVV10. In r²SCAN+rVV10, at that k-point, the undistorted cell's lowest empty orbital is 77% on Ca and 22% on Bi, counting only what lies within spheres about the atoms, which would miss much of it if it is s-like.", "No self-trapped electron was found. Held on and around one Bi (one with 8 Ca neighbours), it costs 0.36 eV more than a free electron at the conduction-band bottom, and is on the verge of spreading out. So the trapping energy is given as 0. A large polaron, wider than the cell, isn't ruled out."]}, "run_times": {"this_property": ["Our DFT code, r²SCAN single point (20 atoms, 18 k-points): 19 s on 4 vCPUs (AMD EPYC).", "Our DFT code, r²SCAN single point (20 atoms, 72 k-points): 20 s on 16 vCPUs (AMD EPYC).", "Our DFT code, r²SCAN single point with band energies (20 atoms, 18 k-points, bands at 53 k-points): 23 s on 16 vCPUs (AMD EPYC).", "Our DFT code, r²SCAN single point with band energies (20 atoms, 18 k-points, bands at 5 k-points): 26 s on 4 vCPUs (AMD EPYC).", "Our DFT code, r²SCAN DFPT Γ-point phonons, permittivity and Born charges with their ground state (20 atoms, 36 k-points, further k-points of its own for the field's response): 4.8 min on 16 vCPUs (Intel Xeon).", "pydefect, finite-size charge corrections: 2 s on 4 vCPUs (AMD EPYC)."]}}